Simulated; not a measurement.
{"formula": "CrGeTe3", "space_group": "R-3", "property": "electronic permittivity and Born charges", "method": {"name": "HSE06 perturbation theory, with the ions held, on the structure from r²SCAN+rVV10, in its magnetic order", "program": "dft", "known_error": "In our tests of HSE06 on 15 magnetic insulators, beside four in which it gave no value or didn't finish, the electronic permittivity was typically 6% from the measured one, and no crystal's mean error was much over 10%, except in two compounds of Eu, whose values were 20 and 51% too high, but no tested crystal was made of layers or chains."}, "notes": ["The structure's stability wasn't tested in HSE06.", "The values leave out spin–orbit coupling.", "The remaining notes are on the crystal's structure and ground state.", "Without a U, the gap in r²SCAN+rVV10 of a compound with moments on an open d shell can be several times too narrow.", "With spin–orbit coupling a gap in r²SCAN+rVV10 is usually too narrow, so it needn't be nearer the real one than the gap without.", "r²SCAN+rVV10 can choose the wrong magnetic order, or give one to a crystal that really has none."], "caution": "Some of these results are doubtful; see the notes after them.", "structure": {"cell": {"a": 6.875, "c": 20.768}, "sites": [["Cr", "6c", 0, 0, 0.1658], ["Ge", "6c", 0, 0, 0.4427], ["Te", "18f", -0.0029, 0.3671, 0.583]], "relaxed_in": "r²SCAN+rVV10", "starting_structure": "a measured one from the Crystallography Open Database"}, "values": {"electronic_permittivity": null, "refractive_index": null, "principal_refractive_indices": null, "birefringence": null, "reflectance_below_the_gap": null, "electronic_polarisability_Å3_per_formula_unit": null, "electronic_permittivity_tensor": null, "born_charges_e": null}, "ground_state": {"method": "r²SCAN+rVV10", "program": "dft", "energy_above_hull_meV_per_atom": 0, "magnetic_order": "ferromagnetic"}, "notes_on_the_results": {"notes": ["The numbers that follow are only as calculated, and are too unsure to count as results. The response to a field didn't converge with the k-points of our usual mesh, and a run on a finer one gave no result.", "Electronic permittivity ε∞, with the ions held: 13.04 in the plane of a and b and 7.01 along c, with a mean of 11.03. Well below the gap and above the vibrations, the mean gives a refractive index of 3.321, and the birefringence is 0.962, with the lower index for a field along c.", "Born charges in e, as means over directions: Cr +1.02 (principal values +0.36, +1.35 and +1.35), Ge +1.44 (principal values +0.30, +2.01 and +2.01), Te −0.82 (principal values −1.36, −1.02 and −0.07).", "Where the gap without exact exchange is narrow or closed, as it is here, HSE06's electronic permittivity can be far off."]}, "run_times": {"this_property": ["HSE06 single point (10 atoms, 32 k-points, spin-polarised): 35 s on 16 vCPUs (AMD EPYC).", "HSE06 DFPT permittivity and Born charges with their ground state (10 atoms, 32 k-points, spin-polarised): 28 min on 32 vCPUs (AMD EPYC).", "PBEsol+U single point, 9 runs (10 atoms, spin-polarised): from 6 s (25 k-points, light settings) to 38 s (50 k-points) on 4 vCPUs (AMD EPYC), summing to 3.0 min.", "PBEsol+U search for the lowest filling of the orbitals, 2 runs (10 atoms, 16 k-points, spin-polarised, light settings): 5 to 95 s each on 4 vCPUs (AMD EPYC).", "PBEsol+U single point with band energies, 4 runs (10 atoms, 196 k-points, spin-polarised): from 8 s (bands at 15 k-points) to 21 s (bands at 93 k-points) on 16 vCPUs (AMD EPYC), summing to 51 s.", "HSE06 DFPT permittivity and Born charges with their ground state, unfinished (10 atoms, 100 k-points, spin-polarised): 10 h on 32 vCPUs (AMD EPYC).", "Together these used 335 vCPU-hours."]}}